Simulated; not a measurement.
{"formula": "Dy2HfS5", "space_group": "Pnma", "property": "relaxed structure and formation energy", "method": {"name": "r²SCAN", "program": "our DFT code", "known_error": "On compounds of trivalent lanthanides with 4f in the core in our tests, it missed measured volumes by 1.5% and five formation enthalpies by 0.1 eV per atom on average. Its competing phases and elements may have used any of our builds. Put on one zero, their energies agreed within 0.13 meV per atom in nine of ten, but about one magnetic run in fifty ended in another state."}, "notes": ["A learned potential took the relaxation's first steps, and DFT finished it. No distortion of lower symmetry was looked for, except any that an order of spins or orbitals brings, so the crystal may be unstable against one.", "The values with spin–orbit coupling rest on a further run, with no atom moved. All the others leave it out.", "The hull is built from a list of measured and predicted phases of these elements, in the same method. Most of those were relaxed by a learned potential and then loosely by DFT, which in a few left the potential's cell as it was.", "A label such as S1 counts that element's sites, in the structure's order.", "Our list of phases has no other structure of this formula, so none was compared.", "Dy is calculated as trivalent, with its 4f electrons held in the core, so their moment and levels are left out. Its PAW file is pslibrary's, regenerated with an added f projector that was set by agreement with VASP.", "Holding 4f in the core leaves false steps in formation energy from one lanthanide to the next. The energy above the hull mostly cancels these steps. A frozen 4f shell overstates the lanthanides' contraction. In our r²SCAN tests against measured cells, insulators' volumes were typically 2% too large with Pr or Nd and 1 to 2% too small with Dy to Tm, against 0.5% too large with Y, La or Lu.", "The gap in r²SCAN is typically 20 to 30% too narrow, by our tests.", "Its values with spin–orbit coupling are our DFT code's without it, plus the changes that VASP finds in r²SCAN, since our DFT code can't add it with our PAW files that hold 4f electrons in the core."], "values": {"formation_energy_eV_per_atom": -2.18, "energy_above_hull_meV_per_atom": 5, "band_gap_eV": 1.52, "gap_is_direct": true, "least_direct_gap_eV": 1.52, "density_g_per_cm3": 6.84, "volume_Å3_per_atom": 20.13, "magnetic_order_without_4f_moments": "none", "formation_energy_with_spin_orbit_eV_per_atom": -2.171, "band_gap_with_spin_orbit_eV": 1.47, "least_direct_gap_with_spin_orbit_eV": 1.47, "dimensions_of_bonding": 3, "is_polar": false, "nearest_neighbours_Å": {"Hf–S": 2.51, "Dy–S": 2.81}, "neighbours": {"Dy": "8 S at 2.81 to 2.98 Å", "Hf": "7 S at 2.51 to 2.70 Å", "S1": "1 Hf at 2.59 Å and 4 Dy (2 at 2.81 and 2 at 2.85 Å)", "S2": "1 Hf at 2.68 Å and 4 Dy (2 at 2.85 and 2 at 2.98 Å)", "S3": "1 Hf at 2.70 Å and 4 Dy (2 at 2.85 and 2 at 2.86 Å)", "S4": "2 Hf at 2.51 and 2.64 Å and 2 Dy at 2.81 and 2.82 Å"}, "shortest_distances_of_other_pairs_Å": {"Dy–Dy": 3.82}, "lowest_mixture_of_other_formulas": [{"formula": "Dy2S3", "space_group": "Ia-3", "share_of_atoms": 0.625, "formation_energy_eV_per_atom": -2.412, "structure_is_by_analogy": true}, {"formula": "HfS2", "space_group": "P-3m1", "share_of_atoms": 0.375, "formation_energy_eV_per_atom": -1.804, "structure_is_from": "the Materials Project"}], "energy_above_that_mixture_meV_per_atom": 5}, "structure": {"cell": {"a": 11.524, "b": 7.719, "c": 7.243}, "sites": [["Dy", "8d", 0.1787, 0.0026, 0.0218], ["Hf", "4c", 0.4946, 0.25, 0.0751], ["S", "4c", 0.2073, 0.25, 0.3105], ["S", "4c", 0.3188, 0.25, 0.8324], ["S", "4c", 0.4966, 0.25, 0.4473], ["S", "8d", 0.0936, 0.0358, 0.6605]], "relaxed_in": "r²SCAN", "before_relaxation": {"source": "a calculated one from the Materials Project", "space_group": "Pnma", "cell": {"a": 11.501, "b": 7.718, "c": 7.237}, "sites": [["Dy", "8d", 0.1786, 0.0025, 0.0229], ["Hf", "4c", 0.4944, 0.25, 0.0751], ["S", "4c", 0.2072, 0.25, 0.3116], ["S", "4c", 0.3187, 0.25, 0.8337], ["S", "4c", 0.4966, 0.25, 0.447], ["S", "8d", 0.0929, 0.0358, 0.661]]}}, "notes_on_the_results": {"notes": ["Through its 8 S, Dy shares faces with 4 Dy, edges with 1 Dy and 4 Hf, and corners with 6 Dy and 2 Hf. Through its 7 S, Hf shares edges with 8 Dy and 2 Hf, and corners with 4 Dy.", "The formation energy is relative to hcp Dy (taken without spin, though weak 5d moments would lower that metal by about 20 meV per atom in r²SCAN with 4f frozen), hcp Hf and orthorhombic S₈.", "The relaxed crystal is itself among the listed phases, one from the Materials Project, and the Materials Project or the COD lists a sample in its space group.", "No moments survive from a start with parallel spins.", "The band gap is direct, at Γ.", "In VASP's r²SCAN, the gap with spin–orbit coupling is 1.50 eV, against 1.54 eV without it."]}, "run_times": {"relaxation_and_ground_state": ["The learned potential PET-OMat, first guess at the structure, which DFT may not use (32 atoms): 10 s on 4 vCPUs (AMD EPYC).", "Our DFT code, r²SCAN single point (32 atoms, 18 k-points, spin-polarised): 45 s on 4 vCPUs (AMD EPYC).", "Our DFT code, r²SCAN single point (32 atoms, 72 k-points): 17 s on 16 vCPUs (AMD EPYC).", "Our DFT code, r²SCAN relaxation (32 atoms, 18 k-points, 6 steps): 17 s on 16 vCPUs (AMD EPYC).", "Our DFT code, r²SCAN single point with band energies (32 atoms, 18 k-points, bands at 54 k-points): 29 s on 16 vCPUs (AMD EPYC).", "Our DFT code, r²SCAN single point with band energies (32 atoms, 18 k-points, bands at 4 k-points): 27 s on 4 vCPUs (AMD EPYC)."]}}